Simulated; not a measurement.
{"formula": "HfMnGa", "space_group": "P6_3/mmc", "property": "optical response and colour of a metal", "method": {"name": "r²SCAN", "program": "dft", "known_error": "In our tests on 21 metals, its reflectance near 633 nm missed the measured one by 4 percentage points in the median, but by 19 to 28 in copper, TiN and AuAl₂, and in an earlier test by 38 in VN."}, "notes": ["The spectrum is that of independent particles, without local fields or spin–orbit coupling. The free electrons' damping isn't calculated, but taken as 0.1 eV. The transitions between bands are smeared by 0.1 eV, and their lifetimes, which would smooth peaks and dips, are left out.", "A reflectance is a flat surface's at normal incidence, and the colour is that of its mirror reflection in daylight. They and ε are means over polarisations. The film is free-standing and has that mean ε, and the sunlight is AM1.5G. The sphere is far smaller than the wavelength, and a value for a range is a mean over photon energy.", "These are the figures of the magnetic order that is given, and can change much with that order. The plasma energy and colour can be far off if the moments are false. Its magnetic order, with its orbitals, has less symmetry than the structure, and so adds to any difference between polarisations. Domains, or warmth, would average that part out.", "The lowest plasmon is taken as the first energy at which ε₁ rises through zero with an ε₂ under 2, or under 5 if that zero is sharp. The strongest peak of energy loss can lie far higher. Over 8 eV ε₁ often grazes zero, so the plasmon can be many eV wide, and another zero could have counted. Its energy hasn't been tested against measurement.", "The remaining notes are on the crystal's structure and ground state.", "r²SCAN can give a metal moments that are too large, or that the real one lacks, and can choose the wrong order.", "r²SCAN's large moments on Mn made several metals' volumes over 5% too large in our tests."], "caution": "The crystal's structure or ground state is in some doubt; see the notes after the results.", "values": {"unscreened_plasma_energy_of_free_electrons_eV": 2.3, "polarisation_of_plasmon_and_onset": "along c", "lowest_plasmon_eV": 16.38, "interband_onset_eV": null, "reflectance_percent": {"450 nm": 51, "550 nm": 51, "633 nm": 55, "650 nm": 56}, "permittivity_at_633_nm": {"ε1": 0.0, "ε2": 22}, "interband_ε2": {"0.5 eV": 28, "0.75 eV": 53, "1 eV": 37, "1.25 eV": 34, "1.5 eV": 30, "2 eV": 21, "3 eV": 14, "5 eV": 8.9}, "colour_CIELAB": {"L*": 77, "a*": 3, "b*": 1, "C*": 3}, "sunlight_absorbed_by_an_opaque_piece_percent": 44, "daylight_through_a_10_nm_film_percent": 24, "width_of_hyperbolic_range_eV": null, "absorption_of_a_small_sphere_in_water_um2_per_um3": {"400 to 700 nm": 14, "700 to 1350 nm": 3.9}, "mean_interband_ε2_from_800_to_2500_nm": 38}, "structure": {"cell": {"a": 4.43, "c": 5.944}, "sites": [["Hf", "2a", 0, 0, 0], ["Mn", "2c", "1/3", "2/3", 0.25], ["Ga", "2d", "1/3", "2/3", 0.75]], "relaxed_in": "r²SCAN", "starting_structure": "a calculated one from the Alexandria database"}, "ground_state": {"method": "r²SCAN", "program": "dft", "energy_above_hull_meV_per_atom": 8, "magnetic_order": "antiferromagnetic"}, "notes_on_the_results": {"notes": ["The free electrons' plasma energy is 2.30 eV (1.6 across c and 3.2 along c). The plasmon is given for light polarised along c, where the crystal conducts best. That polarisation's ε₁ first rises through zero at 0.39 eV, but with an ε₂ of 44 that is too damped to count as a plasmon. The lowest zero that is sharp, or has little loss, is the plasmon at 16.38 eV.", "Up to 8 eV, the mean ε₂ of the transitions between bands has a local peak of 55 at 0.7 eV. For light polarised along c, the ε₂ of the transitions between bands is already over 1 at 0.3 eV, the lowest energy that is looked at, so no onset is given. A clear window, in which it stays under 1 just above the plasmon, is looked for only where the plasmon lies under 5 eV.", "At 633 nm, by axis, ε is 1.8 + 23i across c and −3.7 + 19i along c. Depending on the polarisation, the reflectance runs from 49 to 59%, a contrast of 10 points.", "The absorption of a small sphere of it in water has no strong, clear peak between 0.5 and 5 eV, but rises to 47 μm² per μm³ by 5 eV. The sphere's plasmon needs ε₁ near −3.5 and a small ε₂.", "From 0.78 eV to 3.88 eV, ε₁ is negative for one polarisation and positive for another, and that is the widest of several such stretches. But to count as hyperbolic it has to be larger in size than ε₂ in both, and no such range is 0.05 eV wide. Within that stretch it comes nearest at 1.64 eV, where ε is 8.6 + 29i across c and −8.3 + 26i along c.", "The order of its spins splits polarisations that the structure makes alike, so its contrast between polarisations and any hyperbolic range may owe something to that order, and aren't given as values.", "The remaining notes are on the crystal's structure and ground state.", "In its magnetic order, a distortion strains the crystal by up to 0.4% and shifts atoms by up to 0.02 Å, which is averaged out in the structure that is given."]}, "run_times": {"this_property": ["r²SCAN single point with independent-particle optics (12 atoms, 450 k-points, 225-point k-mesh for the optics, 210 bands, k·p interpolation between the k-points, spin-polarised): 4.5 min on 16 vCPUs (Intel Xeon)."]}}